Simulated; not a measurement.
{"film": "amorphous In–Sn–Zn oxide (In:Sn:Zn = 3:1:2)", "defect": "one added H", "series": "Added H atoms in amorphous In–Sn–Zn oxide (In:Sn:Zn = 3:1:2), from site to site", "method": "Plane-wave PAW DFT in our DFT code, at the one k-point (¼, ¼, ¼) and at the film's own fixed lattice. r²SCAN found the structures, with the middle of a smooth cutoff at 330 eV in the searches and then at 540 eV. HSE06, DD-PBE0 and HISS are single points at those structures, at 510 eV. DD-PBE0 has 1/ε∞ = 0.251 of exact exchange, by the film's calculated ε∞, and HISS is a double range-separated hybrid. An even number of electrons was relaxed without spin, and then tested for a lower magnetic state in r²SCAN, but in the hybrids only at saddles with a narrow gap. \"HSE06, relaxed\" is no single point, but has each structure converged again in HSE06. At each charge DFT relaxed starting structures about the site, and for a full shell that stayed there a learned potential proposed more. The lowest form at the site was taken, which needn't be the lowest in the cell. Where hops were searched, it then settled, step by step, into any lower minimum that it reaches with its electrons kept, either over less than 0.2 eV or, if that minimum is no hop away, by a way no higher than its lowest hop. Values are for the settled form unless they say otherwise. H was searched throughout one sphere, of radius 3.5 Å about an O, so its forms lie at different places. At +1 it's a hydroxyl. At −1 it was searched as H⁻ on metal, and separately as a hydroxyl beside two electrons that metals trap within 4.2 Å of the H, and a level takes the lower of those in each method unless it says otherwise. That second search mostly began by drawing two metals together as the O between them made way, or by making room for a lone pair on any Sn, Sb or Ge. It had no learned potential, hops or settling, so how fast its form arises is unknown, and charge 0 wasn't started from it. A hop moves an O or H by over 1.5 Å to another site, or changes what an H is bonded to. It keeps any trapped electrons at every minimum and saddle on its way, and in r²SCAN has a barrier back of at least 0.15 eV. Its barrier is r²SCAN's highest saddle over the start, with no zero-point energy or correction for images. Where it has several, those within 0.1 eV of that one were tested too, and some lower ones, as where its prefactor is large. Its rate adds the waiting time over any of them that lengthens the wait by a quarter or more in some method. An untested one may still be the slowest. A rate is along that one way, and counts no time in any minimum but the start. A hop's end may fall further. A single hop may be undone, so these aren't the activation energies of diffusion. Climbing-image nudged elastic bands (NEBs) ran towards the likeliest neighbouring minima. A saddle was sought at each hump, and any that converged was relaxed down both sides, until saddles, or NEBs with no hump, joined the two ends, or a few rounds had run. The lowest hops found are given, with each sort of end in turn. Rates are from harmonic transition-state theory with quantum modes and no thermal expansion, times Skodje and Truhlar's tunnelling factor for a parabolic barrier. A prefactor is one saddle's rate divided by exp(−barrier/kT), so it includes the zero-point energy, which the barrier leaves out. Every method's rate has r²SCAN's prefactor, in which any other mode within 15 cm⁻¹ of zero counts as 15. The modes are the whole cell's, at the lower cutoff. Structures and charges are r²SCAN's. A metal counts as bonded to O and to H within 2.65 and 2.45 Å for In, 2.6 and 2.35 Å for Sn and 2.5 and 2.25 Å for Zn. A bond to O is broken or made if it passes that by 0.15 Å on both sides. Coordinates are in Å from the O, the vacant site, the H or the middle of two H.", "film's_making": "The film is modelled by 6 cubic and periodic cells of 145 atoms, with no surface and no hydrogen of their own. They're fully oxidised (In at +3, Sn at +4, Zn at +2), so no cation dopes them, and they have no carriers. A learned potential cooled each from a melt, at 30 K/ps from 1,900 to 700 K, at no pressure. Its cations began mixed at random, and cells so small can't show whether they would separate. r²SCAN relaxed the cells to zero pressure, though a cube keeps a shear stress, mostly of 1 to 2 GPa, and aged them: it put a vacancy (neutral, and +2) or a proton at each O, or a hydride beside each metal atom, relaxed, undid that and relaxed again, and kept forms that were over 0.04 eV lower with no O–O or metal–metal bond. A wider search can still find lower ones. A sputtered or ALD film isn't made so, and its structure may differ.", "known_errors": "A random sample of defects was repeated, across some tens of amorphous oxides of In or Sn with various other cations. At the same structures, 55 r²SCAN barriers differed in VASP by 0.04 eV (root mean square; 5% of their mean). Against the RPA at the same structures, 227 barriers differed by 14% of their mean in r²SCAN, 8% in HSE06, 7% in DD-PBE0 and 18% in HISS (root mean squares). On average r²SCAN's were 7% lower, and HISS's 7% higher. The following tests are of the same methods in amorphous In–Ga–Zn oxides, and not in this film. At 34 sites r²SCAN's search was repeated with twice the effort and another seed. Of their 50 lowest barriers, 37 stayed within 0.05 eV. The rest moved by a median of 24%, and three several-fold, mostly as the defect began in another form. At the full cutoff and with opposite finite differences, 12 hops' r²SCAN prefactors moved by 0.08 of a decade (root mean square; 20%), but the harmonic approximation itself wasn't tested. Converged again in cells eight times as large, in r²SCAN at the lower cutoff, 61 barriers moved by 0.10 eV (root mean square; 12% of their mean), and most where the defect rearranges the film widely. Nine more had saddles whose filled level lay over r²SCAN's conduction edge or within 0.3 eV of it, and at least four of those ionised. Even with their electrons kept at the defect, the nine fell by 25% on average (17% in HSE06 at those structures), and two by over 75%. ", "lab_check": "Nothing that this method gives for defects in this film has been checked against measurements. Against six measured amorphous oxides with Sn or Mg, HSE06's gaps were on average 31% too narrow, and HISS's and DD-PBE0's 12 and 15% off (root mean squares). What follows is of the same method in oxides of In, Ga and Zn alone. We found no measurement of single hops in a film, or of H⁻'s, so only H⁺'s long-range diffusion was tested. For H⁺ in crystalline In₂O₃, HSE06's diffusivity at 450 °C was 6 times the measured one, within our bar of 30 times, but its activation energy was 44% (0.21 eV) too high, which misses our bar of 25%. In amorphous InGaZnO₄, HSE06's diffusivity (a geometric mean of eight cells) was off from four measured ones by a factor of 12 (from the logarithms' root mean square), within the bar of 30, being about 12 times too low at 100 °C and 19 times too high at 400. Its activation energy was 54% (0.44 eV) over the slope through those four, which misses the bar of 25%, and the other methods' were 46 to 68% over. The search was widened after the first comparison, in which HSE06 had a factor of 14 and 61%. The four are from one study, by way of a later paper's figure, of films rich in H whose ratio we took to be 1:1:1, and don't lie on one line: deuterium's slope up to 200 °C is 0.89 eV, and H's from 300 °C is 1.29. In crystalline ZnO, where we set no bar as measured slopes disagree, HSE06's diffusivity at 300 °C was about 85 times two measured ones, which traps may lower. Models of films' anneals and transistors' drift that were built on like calculations have missed their tests against measurements.", "cell": {"atoms": "In30 Sn10 Zn20 O85", "side_Å": 12.28, "film's_density_g/cm³": 6.55}, "site": "cell 3, site 141, an O that was chosen at random, apart from its cell's others", "charges": [{"charge": "+1", "start": {"hydrogen_is": "a hydroxyl", "hydrogen": [{"nearest_O_Å": 0.968, "next_O_Å": 2.45, "between_those_O_Å": 2.89, "nearest_O's_metals": "Zn at 2.05 Å (4 O), In at 2.25 Å (6 O), In at 2.27 Å (6 O)", "Bader_charge_e": 0.58}]}, "search": "16 relaxations at neighbouring places, 32 NEBs and 35 saddles", "hops": [{"hop": "the proton moves to another O", "saddles_on_the_way": 1, "H_moves_Å": [1.32], "film's_change": {"furthest_move": "O by 0.81 Å", "move_over_0.5_Å": "1 O", "bonds_broken": "1 In–O and 1 Zn–O", "bonds_made": "1 In–O and 1 Zn–O"}, "saddle": {"its_unstable_mode_moves_most": "H", "hydrogen": [{"nearest_O_Å": 1.224, "next_O_Å": 1.24, "between_those_O_Å": 2.39, "nearest_O's_metals": "Zn at 2.09 Å (4 O), In at 2.18 Å (6 O), In at 2.20 Å (6 O)", "Bader_charge_e": 0.61}], "atoms_within_3.5_Å_of_the_moving_H_xyz": "H 0.00 0.00 0.00; O -1.16 0.34 -0.19; O 1.15 -0.20 -0.41; Zn 0.05 0.49 -1.89; Zn -1.04 0.03 2.72; In 1.82 -2.12 -0.93; In -3.04 -0.76 -0.13; O 0.78 0.54 2.99; In -2.14 2.29 0.08; O -0.12 -2.89 -1.24; O 1.92 2.48 0.26; In 3.09 0.93 -0.43; O 0.82 2.18 -2.46; O -2.70 -0.72 2.03; O -0.70 -0.54 -3.34", "imaginary_wavenumber_cm⁻¹": 1137}, "end": {"hydrogen_is": "a hydroxyl", "hydrogen": [{"nearest_O_Å": 0.972, "next_O_Å": 2.05, "between_those_O_Å": 2.64, "nearest_O's_metals": "Zn at 2.00 Å (4 O), In at 2.12 Å (6 O), In at 2.24 Å (6 O)", "Bader_charge_e": 0.6}]}, "end_over_the_start_eV": {"r²SCAN": 0.2, "HSE06": 0.17, "DD-PBE0": 0.18, "HISS": 0.19, "HSE06, relaxed": 0.17}, "barrier_eV": {"r²SCAN": 0.54, "HSE06": 0.54, "DD-PBE0": 0.55, "HISS": 0.64, "HSE06, relaxed": 0.55}, "barrier's_range_across_methods": {"eV": 0.1, "percent_of_their_mean": 18}, "zero-point_change_eV": -0.13, "rates": {"100 °C": {"prefactor_THz": 1400.0, "log10_of_the_rate_per_second": {"r²SCAN": 7.9, "HSE06": 7.8, "DD-PBE0": 7.7, "HISS": 6.5, "HSE06, relaxed": 7.7}, "range_in_decades": 1.4, "H's_rate_over_D's": 6.0}, "250 °C": {"prefactor_THz": 300.0, "log10_of_the_rate_per_second": {"r²SCAN": 9.3, "HSE06": 9.3, "DD-PBE0": 9.2, "HISS": 8.3, "HSE06, relaxed": 9.2}, "range_in_decades": 1.0, "H's_rate_over_D's": 3.4}, "400 °C": {"prefactor_THz": 140.0, "log10_of_the_rate_per_second": {"r²SCAN": 10.1, "HSE06": 10.1, "DD-PBE0": 10.0, "HISS": 9.4, "HSE06, relaxed": 10.0}, "range_in_decades": 0.8, "H's_rate_over_D's": 2.6}}}, {"hop": "the proton moves to another O", "saddles_on_the_way": 1, "H_moves_Å": [2.09], "film's_change": {"furthest_move": "Zn by 0.96 Å", "move_over_0.5_Å": "1 Zn", "bonds_broken": "2 Zn–O", "bonds_made": "1 Zn–O"}, "saddle": {"its_unstable_mode_moves_most": "H", "hydrogen": [{"nearest_O_Å": 1.224, "next_O_Å": 1.29, "between_those_O_Å": 2.51, "nearest_O's_metals": "In at 2.11 Å (5 O), In at 2.26 Å (6 O), In at 2.34 Å (6 O)", "Bader_charge_e": 0.6}], "atoms_within_3.5_Å_of_the_moving_H_xyz": "H 0.00 0.00 0.00; O 0.39 -1.05 -0.49; O -0.42 1.15 0.39; Zn 0.80 1.83 -1.10; In -2.52 0.58 0.37; O 2.38 1.20 -0.24; In -0.69 -2.66 0.36; In 2.63 -0.78 -0.54; O -0.01 0.90 -2.73; O -2.31 -0.02 -1.76; O -2.30 -1.53 0.91; In -0.62 -1.21 -2.60; Zn -0.27 1.31 2.70; O -2.10 0.64 2.53", "imaginary_wavenumber_cm⁻¹": 1124}, "end": {"hydrogen_is": "a hydroxyl", "hydrogen": [{"nearest_O_Å": 0.976, "next_O_Å": 2.28, "between_those_O_Å": 3.24, "nearest_O's_metals": "In at 2.15 Å (5 O), In at 2.31 Å (6 O), In at 2.38 Å (6 O)", "Bader_charge_e": 0.58}]}, "end_over_the_start_eV": {"r²SCAN": 0.33, "HSE06": 0.32, "DD-PBE0": 0.32, "HISS": 0.36, "HSE06, relaxed": 0.32}, "barrier_eV": {"r²SCAN": 0.82, "HSE06": 0.88, "DD-PBE0": 0.89, "HISS": 1.07, "HSE06, relaxed": 0.88}, "barrier's_range_across_methods": {"eV": 0.25, "percent_of_their_mean": 28}, "zero-point_change_eV": -0.16, "rates": {"100 °C": {"prefactor_THz": 4100.0, "log10_of_the_rate_per_second": {"r²SCAN": 4.6, "HSE06": 3.7, "DD-PBE0": 3.5, "HISS": 1.2, "HSE06, relaxed": 3.7}, "range_in_decades": 3.4, "H's_rate_over_D's": 6.2}, "250 °C": {"prefactor_THz": 770.0, "log10_of_the_rate_per_second": {"r²SCAN": 7.0, "HSE06": 6.4, "DD-PBE0": 6.3, "HISS": 4.6, "HSE06, relaxed": 6.4}, "range_in_decades": 2.4, "H's_rate_over_D's": 3.5}, "400 °C": {"prefactor_THz": 350.0, "log10_of_the_rate_per_second": {"r²SCAN": 8.4, "HSE06": 7.9, "DD-PBE0": 7.8, "HISS": 6.5, "HSE06, relaxed": 7.9}, "range_in_decades": 1.9, "H's_rate_over_D's": 2.6}}}, {"hop": "the proton moves to another O", "saddles_on_the_way": 3, "H_moves_Å": [4.04], "film's_change": {"furthest_move": "Zn by 0.97 Å", "move_over_0.5_Å": "1 Zn and 1 O", "bonds_broken": "1 In–O and 2 Zn–O", "bonds_made": "1 Zn–O"}, "saddle": {"its_unstable_mode_moves_most": "H", "hydrogen": [{"nearest_O_Å": 1.152, "next_O_Å": 1.3, "between_those_O_Å": 2.42, "nearest_O's_metals": "In at 2.14 Å (6 O), Zn at 2.24 Å (4 O), Zn at 2.28 Å (5 O), In at 2.30 Å (6 O)", "Bader_charge_e": 0.6}], "atoms_within_3.5_Å_of_the_moving_H_xyz": "H 0.00 0.00 0.00; O 0.82 0.48 -0.65; O -0.64 -0.37 1.08; In 1.23 0.78 1.59; Zn 0.86 -1.40 -1.95; In -0.45 1.73 -1.84; In 0.24 -2.33 1.25; O -0.84 -0.65 -2.58; O 2.10 -1.18 1.44; In -2.19 1.05 1.43; O -2.37 1.33 -0.90; O -0.34 2.30 1.85; O 0.42 -2.99 -0.84; Zn 2.62 1.25 -1.74", "imaginary_wavenumber_cm⁻¹": 649}, "end": {"hydrogen_is": "a hydroxyl", "hydrogen": [{"nearest_O_Å": 0.972, "next_O_Å": 2.18, "between_those_O_Å": 2.75, "nearest_O's_metals": "In at 2.20 Å (6 O), In at 2.25 Å (6 O), In at 2.33 Å (6 O)", "Bader_charge_e": 0.58}]}, "end_over_the_start_eV": {"r²SCAN": 0.56, "HSE06": 0.55, "DD-PBE0": 0.56, "HISS": 0.64, "HSE06, relaxed": 0.55}, "barrier_eV": {"r²SCAN": 1.01, "HSE06": 1.0, "DD-PBE0": 1.01, "HISS": 1.14, "HSE06, relaxed": 1.0}, "barrier's_range_across_methods": {"eV": 0.14, "percent_of_their_mean": 14}, "zero-point_change_eV": -0.14, "other_saddles_that_slow_it": [{"over_r²SCAN's_highest_eV": {"r²SCAN": -0.16, "HSE06": -0.17, "DD-PBE0": -0.18, "HISS": -0.29}, "imaginary_wavenumber_cm⁻¹": 126, "zero-point_change_eV": -0.03, "prefactor_THz": {"100 °C": 30.0, "250 °C": 28.0, "400 °C": 28.0}}, {"over_r²SCAN's_highest_eV": {"r²SCAN": -0.18, "HSE06": -0.24, "DD-PBE0": -0.24, "HISS": -0.38}, "imaginary_wavenumber_cm⁻¹": 726, "zero-point_change_eV": -0.08, "prefactor_THz": {"100 °C": 42.0, "250 °C": 20.0, "400 °C": 13.0}}], "rates": {"100 °C": {"prefactor_THz": 2600.0, "log10_of_the_rate_per_second": {"r²SCAN": 1.5, "HSE06": 1.8, "DD-PBE0": 1.6, "HISS": 0.0, "HSE06, relaxed": 1.8}, "range_in_decades": 1.8, "H's_rate_over_D's": 2.4}, "250 °C": {"prefactor_THz": 950.0, "log10_of_the_rate_per_second": {"r²SCAN": 4.8, "HSE06": 5.0, "DD-PBE0": 5.0, "HISS": 4.0, "HSE06, relaxed": 5.1}, "range_in_decades": 1.1, "H's_rate_over_D's": 2.0}, "400 °C": {"prefactor_THz": 550.0, "log10_of_the_rate_per_second": {"r²SCAN": 6.5, "HSE06": 6.8, "DD-PBE0": 6.8, "HISS": 6.1, "HSE06, relaxed": 6.8}, "range_in_decades": 0.7, "H's_rate_over_D's": 1.8}}, "notes": ["Its rates, and H's over D's (in r²SCAN), count the other saddles given too, while the barrier and the prefactor beside them are those of r²SCAN's highest alone. A height over it is from single points at both saddles, as the search left them, with spin tested only at a narrow gap. Relaxed HSE06 takes HSE06's."]}]}, {"charge": "−1", "start": {"hydrogen_is": "H on metal", "hydrogen": [{"nearest_O_Å": 2.705, "its_metals": "Zn at 1.66 Å (3 O), Zn at 1.75 Å (3 O)", "Bader_charge_e": -0.42}]}, "search": "22 relaxations at neighbouring places, 16 NEBs and 15 saddles", "ionising": "It can give electrons to the conduction band, as it becomes a hydroxyl. In r²SCAN the lowest such way found has its top 0.83 eV over the start. That is only an upper bound, and has no rate, since the band lies well over its true edge at this k-point.", "hops": [{"hop": "H moves among the metals", "saddles_on_the_way": 1, "H_moves_Å": [2.3], "film's_change": {"furthest_move": "O by 1.09 Å", "move_over_0.5_Å": "2 O and 1 Zn", "bonds_broken": "2 In–O", "bonds_made": "2 In–O"}, "saddle": {"its_unstable_mode_moves_most": "H", "hydrogen": [{"nearest_O_Å": 2.575, "its_metals": "Zn at 1.97 Å (3 O), In at 2.04 Å (4 O)", "Bader_charge_e": -0.45}], "atoms_within_3.5_Å_of_the_moving_H_xyz": "H 0.00 0.00 0.00; Zn 1.48 1.14 0.62; In -0.86 -1.65 -0.84; O -0.96 0.24 2.38; O 2.28 -1.10 -0.69; O 1.90 -0.36 1.93; O 0.03 -0.96 -2.57; Zn -1.07 2.49 0.73; In 0.32 -1.67 2.26; O -1.53 -2.13 1.24; O -2.75 -0.71 -0.81; O 1.58 1.85 -1.78; Sn -2.68 -0.38 1.48; In 1.97 -0.03 -2.50; O -1.28 2.61 -1.34; O 0.63 2.78 1.55; O -2.77 1.52 0.77", "imaginary_wavenumber_cm⁻¹": 107}, "end": {"hydrogen_is": "H on metal", "hydrogen": [{"nearest_O_Å": 2.449, "its_metals": "In at 1.85 Å (4 O), In at 2.02 Å (5 O)", "Bader_charge_e": -0.41}]}, "end_over_the_start_eV": {"r²SCAN": 0.13, "HSE06": 0.16, "DD-PBE0": 0.17, "HISS": 0.25, "HSE06, relaxed": 0.17}, "barrier_eV": {"r²SCAN": 0.53, "HSE06": 0.68, "DD-PBE0": 0.69, "HISS": 1.02, "HSE06, relaxed": 0.67}, "barrier's_range_across_methods": {"eV": 0.49, "percent_of_their_mean": 68}, "zero-point_change_eV": -0.16, "rates": {"100 °C": {"prefactor_THz": 2800.0, "log10_of_the_rate_per_second": {"r²SCAN": 8.3, "HSE06": 6.3, "DD-PBE0": 6.1, "HISS": 1.7, "HSE06, relaxed": 6.4}, "range_in_decades": 6.6, "H's_rate_over_D's": 1.6}, "250 °C": {"prefactor_THz": 1200.0, "log10_of_the_rate_per_second": {"r²SCAN": 10.0, "HSE06": 8.5, "DD-PBE0": 8.4, "HISS": 5.3, "HSE06, relaxed": 8.6}, "range_in_decades": 4.7, "H's_rate_over_D's": 1.3}, "400 °C": {"prefactor_THz": 860.0, "log10_of_the_rate_per_second": {"r²SCAN": 11.0, "HSE06": 9.8, "DD-PBE0": 9.8, "HISS": 7.3, "HSE06, relaxed": 9.9}, "range_in_decades": 3.6, "H's_rate_over_D's": 1.2}}}, {"hop": "H moves among the metals", "saddles_on_the_way": 1, "H_moves_Å": [3.08], "film's_change": {"furthest_move": "O by 0.80 Å", "move_over_0.5_Å": "2 O and 1 Zn", "bonds_broken": "1 Sn–O"}, "saddle": {"its_unstable_mode_moves_most": "H", "hydrogen": [{"nearest_O_Å": 2.236, "its_metals": "Zn at 1.61 Å (4 O)", "Bader_charge_e": -0.34}], "atoms_within_3.5_Å_of_the_moving_H_xyz": "H 0.00 0.00 0.00; Zn -1.33 -0.36 0.83; O 0.27 -0.11 2.22; O -1.90 -0.28 -1.38; O 1.26 -0.86 -1.89; Sn 1.36 1.66 1.29; Zn 1.39 -1.55 1.52; O 1.53 1.98 -0.72; O 2.49 -0.09 0.77; Zn -0.39 -0.23 -2.58; O -2.56 1.34 1.20; In 2.71 0.52 -1.49; In -2.71 1.67 -1.03; O -1.12 3.02 -1.18; O -0.15 3.10 1.53; O -3.04 -1.35 0.97", "imaginary_wavenumber_cm⁻¹": 433}, "end": {"hydrogen_is": "H on metal", "hydrogen": [{"nearest_O_Å": 2.411, "its_metals": "Sn at 1.75 Å (5 O), Zn at 1.93 Å (4 O)", "Bader_charge_e": -0.39}]}, "end_over_the_start_eV": {"r²SCAN": 0.57, "HSE06": 0.57, "DD-PBE0": 0.58, "HISS": 0.6, "HSE06, relaxed": 0.58}, "barrier_eV": {"r²SCAN": 1.47, "HSE06": 1.52, "DD-PBE0": 1.53, "HISS": 1.64, "HSE06, relaxed": 1.51}, "barrier's_range_across_methods": {"eV": 0.17, "percent_of_their_mean": 11}, "zero-point_change_eV": -0.03, "rates": {"100 °C": {"prefactor_THz": 9.9, "log10_of_the_rate_per_second": {"HSE06": -7.6, "DD-PBE0": -7.7, "HISS": -9.1, "HSE06, relaxed": -7.4}, "range_in_decades": 1.7, "H's_rate_over_D's": 1.6}, "250 °C": {"prefactor_THz": 8.5, "log10_of_the_rate_per_second": {"HSE06": -1.8, "DD-PBE0": -1.8, "HISS": -2.8, "HSE06, relaxed": -1.6}, "range_in_decades": 1.2, "H's_rate_over_D's": 1.5}, "400 °C": {"prefactor_THz": 8.0, "log10_of_the_rate_per_second": {"HSE06": 1.5, "DD-PBE0": 1.4, "HISS": 0.6, "HSE06, relaxed": 1.6}, "range_in_decades": 0.9, "H's_rate_over_D's": 1.4}}, "notes": ["At the saddle, in r²SCAN, the highest filled level lies over the conduction edge or within 0.3 eV of it, so in a larger cell the band may take its electrons."]}]}], "note_on_the_runs": "A run of rough relaxations has up to four, with the time of all and the steps of the longest.", "run_times": ["rough r²SCAN relaxations of a search, in our DFT code, 10 runs (146 atoms): 149 to 873 s each on 4 vCPUs (AMD EPYC, Intel Xeon).", "rough r²SCAN bands, with their saddles and descents, in our DFT code, 48 runs (146 atoms): 175 to 4,371 s each on 4 vCPUs (AMD EPYC, Intel Xeon).", "r²SCAN saddle search and single point, in our DFT code, 6 runs (146 atoms): 229 to 648 s each on 8 vCPUs (AMD EPYC, Intel Xeon).", "single points in HSE06, DD-PBE0, HISS, with the search for lower states, in our DFT code, 6 runs (146 atoms): 716 to 1,155 s each on 16 vCPUs (AMD EPYC, Intel Xeon).", "HSE06 saddle search and single point, in our DFT code, 3 runs (146 atoms): 797 to 1,199 s each on 16 vCPUs (AMD EPYC, Intel Xeon).", "r²SCAN relaxation and single point, in our DFT code, 5 runs (146 atoms): 165 to 495 s each on 8 vCPUs (AMD EPYC, Intel Xeon).", "single points in HSE06, DD-PBE0, HISS, with the search for lower states, in our DFT code, 4 runs (146 atoms): 38 to 100 s each on one H100.", "HSE06 relaxation and single point, in our DFT code, 3 runs (146 atoms): 451 to 848 s each on 16 vCPUs (AMD EPYC, Intel Xeon).", "the whole cell's rough r²SCAN force constants, by finite differences, in our DFT code, 7 runs (146 atoms): 2,426 to 4,010 s each on 16 vCPUs (AMD EPYC, Intel Xeon).", "HSE06 saddle search and single point, in our DFT code, 2 runs (146 atoms): 29 s each on one H100.", "HSE06 relaxation and single point, in our DFT code, 2 runs (146 atoms): 22 to 44 s each on one H100.", "the whole cell's rough r²SCAN force constants, by finite differences, in our DFT code, 2 runs (146 atoms): 142 to 157 s each on one H100.", "single points in r²SCAN, HSE06, DD-PBE0, HISS, with the search for lower states, in our DFT code, 3 runs (146 atoms): 37 to 53 s each on one H100."]}